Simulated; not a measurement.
{"formula": "SiC", "space_group": "P6_3mc", "property": "Seebeck coefficient against doping and temperature", "of": {"carriers": "electrons"}, "method": {"name": "Boltzmann equation at a constant relaxation time, on HSE06's bands with spin–orbit coupling, as our own script fitted them to its levels and r²SCAN's", "program": "The DFT code and BoltzTraP2 26.3.1", "known_error": "In our only tests with gaps over 1 eV in r²SCAN, on three oxides and TiCoSb, whose gaps reach 2.2 eV, it fell short of all 14 measured coefficients, typically by a third. Our checks add no k-points between the lines that a note describes, so a value can occasionally be off by several times what they show, above all where many bands cross near an edge, as in a supercell."}, "notes": ["Each mass is that of one parabolic band with as many electrons and the same conductivity or Seebeck coefficient.", "The values without an axis are for grains of all orientations side by side.", "While one sign of carrier conducts, the coefficient depends on how the relaxation time changes with energy, and not on its length. The second set of values has scattering in proportion to the density of states, which in doped crystals missed measurements by more, nearly always falling short, and sometimes had the wrong sign.", "The highest power factor is sought among the dopings of 10¹⁷ to 10²¹ per cm³ that give the coefficient the carriers' own sign, and leave the Fermi level within 0.5 eV of the gap.", "Doping only moves the Fermi level in the static crystal's bands, which is crude at 10²¹ per cm³. Phonon drag and polarons are left out, and whether the crystal can be so doped or so heated isn't calculated.", "The remaining notes are on the crystal's structure and ground state.", "The gap in r²SCAN is typically 20 to 30% too narrow, by our tests."], "caution": "The crystal's structure or ground state is in some doubt; see the notes after the results.", "values": {"net_doping_per_cm3": [1e+18, 1e+19, 1e+20, 1e+21], "seebeck_coefficient_microvolt_per_K": {"300 K": [-476, -282, -116, -31], "600 K": [-577, -380, -195, -59], "900 K": [-635, -437, -246, -83]}, "seebeck_coefficient_with_scattering_by_density_of_states_microvolt_per_K": {"300 K": [-424, -231, -72, -28], "600 K": [-515, -319, -138, -50], "900 K": [-575, -378, -191, -68]}, "seebeck_coefficient_by_axis_microvolt_per_K": {"a": {"300 K": [-480, -285, -120, -32], "600 K": [-585, -388, -204, -62], "900 K": [-644, -446, -254, -86]}, "c": {"300 K": [-462, -267, -95, null], "600 K": [-538, -341, null, null], "900 K": [null, null, null, null]}}, "conductivity_over_relaxation_time_1e18_per_ohm_m_s": {"300 K": [0.072, 0.72, 6.9, 57], "600 K": [0.068, 0.67, 6.6, 56], "900 K": [0.064, 0.64, 6.3, 55]}, "conductivity_over_relaxation_time_by_axis_1e18_per_ohm_m_s": {"a": {"300 K": [0.086, 0.85, 8.4, 81], "600 K": [0.084, 0.84, 8.3, 80], "900 K": [0.083, 0.83, 8.2, 78]}, "c": {"300 K": [0.045, 0.44, 3.8, null], "600 K": [0.035, 0.34, null, null], "900 K": [null, null, null, null]}}, "fermi_level_above_the_conduction_band_bottom_eV": {"300 K": [-0.08, -0.01, 0.08, 0.33], "600 K": [-0.21, -0.09, 0.05, 0.33], "900 K": [-0.37, -0.19, 0.0, 0.32]}, "conductivity_mass_in_electron_masses": {"300 K": [0.39, 0.39, 0.41, 0.49], "600 K": [0.42, 0.42, 0.43, 0.5], "900 K": [0.44, 0.44, 0.45, 0.51]}, "seebeck_mass_in_electron_masses": {"300 K": [0.87, 0.88, 0.93, 1.0], "600 K": [0.95, 0.96, 0.99, 1.0], "900 K": [1.0, 1.0, 1.0, 0.96]}, "highest_power_factor_over_relaxation_time_1e10_W_per_m_K2_s": {"300 K": 9.2, "600 K": 29, "900 K": 49}, "doping_at_that_power_factor_per_cm3": {"300 K": 1e+20, "600 K": 3e+20, "900 K": 4e+20}, "seebeck_coefficient_at_that_power_factor_microvolt_per_K": {"300 K": -112, "600 K": -123, "900 K": -146}, "gap_of_these_bands_eV": 2.65}, "structure": {"cell": {"a": 3.079, "c": 20.137}, "sites": [["Si", "2a", 0, 0, 0], ["Si", "2b", "1/3", "2/3", 0.1249], ["Si", "2b", "1/3", "2/3", 0.3751], ["Si", "2b", "1/3", "2/3", 0.75], ["C", "2a", 0, 0, 0.0938], ["C", "2b", "1/3", "2/3", 0.2186], ["C", "2b", "1/3", "2/3", 0.4688], ["C", "2b", "1/3", "2/3", 0.844]], "relaxed_in": "r²SCAN", "starting_structure": "a measured one from the Crystallography Open Database"}, "ground_state": {"method": "r²SCAN", "program": "dft", "energy_above_hull_meV_per_atom": 0, "magnetic_order": "none"}, "notes_on_the_results": {"notes": ["The bands are r²SCAN's, corrected by a fit to HSE06's own levels at 53 k-points. Near the edges the fit misses a point that is left out of it by about 1 meV, on average.", "The bands have a gap of 2.65 eV, against a gap of 2.13 eV in r²SCAN with spin–orbit coupling.", "The sums count the calculated bands' states within 1.2 eV of the band edges, with BoltzTraP2's limit on the Fermi function's argument (fd._FD_XMAX) set to 60. For the second set, our script finds the mean squared velocity at each energy in bins of 0.005 meV, on up to eight randomly shifted k-meshes.", "BoltzTraP2 interpolated the bands from 315 k-points that symmetry leaves distinct, and misses further points near the edges by about 2 meV. The crystal's lattice planes lie up to 20.1 Å apart, so each k-point near a band edge was put on a line of 16 across the zone, at right angles to those planes. As a check, the sums were repeated with lines of half as many, and with a Fourier series that is smoother from one line to the next, each time with other random shifts. That changes the given tables of Seebeck coefficients and conductivities by 5% or less, with a coefficient's size taken as at least 86 μV/K and at most 500. Any that it changes by over 5%, or doesn't give, is null, as is an axis's coefficient wherever its conductivity is. So is any mass or power factor that rests on one, or itself changes by over 10%, or whose best doping isn't settled.", "The remaining notes are on the crystal's structure and ground state.", "One structure of this formula that might lie lower, SiC (a second form in space group R3m, with 98 atoms in its primitive cell), went uncalculated, so the energy above the hull may be too low."]}, "run_times": {"this_property": ["r²SCAN+SOC single point with band energies, 6 runs (16 atoms, 128 k-points): from 6 s (bands at 7 k-points) to 35 s (bands at 191 k-points) on 16 vCPUs (AMD EPYC), summing to 1.9 min.", "Gaussian-process model of a hybrid's correction to the bands, 3 runs: 1 s each on 4 vCPUs (AMD EPYC), summing to 3 s.", "HSE06+SOC single point with band energies, 2 runs (16 atoms, 36 k-points, light settings): 1.7 min (bands at 20 k-points) and 2.2 min (bands at 26 k-points) on 16 vCPUs (AMD EPYC).", "BoltzTraP2, band interpolation and Boltzmann transport, 3 runs (16 atoms, 42 bands): from 59 s (183 irreducible k-points) to 2.2 min (315 irreducible k-points) on 4 vCPUs (AMD EPYC), summing to 5.4 min.", "Together these used 1.9 vCPU-hours."]}}